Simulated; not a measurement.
{"formula": "Sr2CrOsO6", "space_group": "R-3", "property": "refractive index and optical absorption", "method": {"name": "r²SCAN+U by independent particles, moved to HSE06's gap, without excitons, local fields, phonons or spin–orbit coupling", "program": "dft", "known_error": "We have no test on magnets, and in our tests on 54 other crystals with direct gaps over 1.2 eV, it missed the refractive index measured below the gap by 3% on average."}, "notes": ["In a magnet one shift for all transitions is crude, and those within an ion's own shell, which colour many such crystals, are missing. If p, d or f levels of Os form a band edge, spin–orbit coupling mixes them, which can brighten a weak or forbidden transition, though not one that parity forbids.", "Spin–orbit coupling, which is left out, may change the gap and this spectrum.", "The onsets share the error of HSE06's gap. In our tests on 44 magnetic insulators of 3d metals, HSE06 missed the measured gap, mostly an edge of absorption, by 0.7 eV on average, and was usually too wide.", "Coordinates of k are in the reciprocal axes of the conventional cell.", "The remaining notes are on the crystal's structure and ground state.", "With spin–orbit coupling a gap in r²SCAN+U is usually too narrow, so it needn't be nearer the real one than the gap without.", "The magnetic orders were compared without spin–orbit coupling, which is strong on Os, and can change which is lowest.", "r²SCAN+U can choose the wrong magnetic order, or give one to a crystal that really has none."], "caution": "Some of these results are doubtful; see the notes after them.", "values": {"refractive_index_at_long_wavelengths": 2.34, "electronic_permittivity": 5.49, "refractive_index_at_589_nm": 2.48, "refractive_index_at_589_nm_by_polarisation": {"across c": 2.49, "along c": 2.48}, "birefringence_at_long_wavelengths": 0.012, "birefringence_at_589_nm": 0.013, "abbe_number": null, "onset_of_direct_absorption_at_1_per_μm_eV": 3.18, "onset_above_band_gap_eV": 0.95, "onset_of_direct_absorption_at_10_per_μm_eV": 3.4, "direct_absorption_at_589_nm_per_μm": 0, "efficiency_of_an_ideal_solar_cell_0.5_μm_thick_by_direct_absorption_percent": 2.3}, "structure": {"cell": {"a": 5.535, "c": 13.459}, "sites": [["Sr", "6c", 0, 0, 0.2499], ["Cr", "3a", 0, 0, 0], ["Os", "3b", 0, 0, 0.5], ["O", "18f", 0.001, 0.4666, 0.2498]], "relaxed_in": "r²SCAN+U (U = 1 eV on Cr)", "starting_structure": "a calculated one from the Materials Project"}, "ground_state": {"method": "r²SCAN+U", "program": "dft", "energy_above_hull_meV_per_atom": 0, "magnetic_order": "ferrimagnetic"}, "notes_on_the_results": {"notes": ["Every transition is moved up by 1.16 eV, which makes the least direct gap 2.93 eV, as in HSE06. The band gap in HSE06 is 2.23 eV, and without a phonon or the flip of a spin nothing is absorbed between the two.", "The transition across r²SCAN+U's least direct gap, at the zone-boundary point k = (0, 0.5, 1), is forbidden or nearly so: its Kane energy 2|p|²/m is under 0.01 eV. The first transition at that point whose mean Kane energy is 1 eV or more lies 1.79 eV higher.", "The polarisations' onsets lie close together: their spread, from where one reaches 1 per μm to where all do, is 0.06 eV.", "Up to 10 eV, the mean ε₂, smoothed, has peaks of 7.9 at 3.6 eV, 8.2 at 5.0 eV, 4.2 at 7.3 eV and 4.6 at 8.4 eV.", "The mean index rises by 0.1369 from 656 to 486 nm, for an Abbe number of 10.9, which doesn't count, since with the flip of a spin the crystal could absorb some of that light across its band gap.", "Sunlight (AM1.5G) offers 10.0 mA/cm² above the band gap of 2.23 eV, of which a film 500 nm thick on a mirror, with no reflection at its front, absorbs 1.3 by direct transitions. With only the radiative loss of a perfect absorber with that gap, a film's efficiency would be 2.3%.", "HSE06 can hold up moments and open a false gap in a compound of a 4d or 5d metal that is really a metal, as many ruthenates and molybdates are.", "The remaining notes are on the crystal's structure and ground state.", "The crystal has moments on Os, which has no U, and in our tests on such compounds the gap in r²SCAN+U was typically a third of HSE06's."]}, "run_times": {"this_property": ["HSE06 single point with band energies (10 atoms, 4×4×4 k-mesh, bands at 1 k-point, spin-polarised): 20 s on 16 vCPUs (AMD EPYC).", "r²SCAN+U single point with independent-particle optics, 2 runs (10 atoms, 7×7×7 k-mesh, spin-polarised): 53 s (1 k-point for the optics, 35 empty bands) and 10 min (48 empty bands) on 4 vCPUs (AMD EPYC).", "Together these used 49 vCPU-minutes."]}}